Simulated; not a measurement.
{"formula": "CsNaSrCl4", "space_group": "P2_1/m", "property": "effective masses", "method": {"name": "r²SCAN+rVV10 without spin–orbit coupling or phonons, as the bare bands' conductivity masses, averaged over each edge's carriers at 300 K", "program": "The DFT code and BoltzTraP2 26.3.1", "known_error": "We have no test on bands as narrow as its holes', whose masses depend strongly on the functional, and whose real carriers often hop as small polarons, while in our tests the electrons' masses of 12 semiconductors were 8% off HSE06's."}, "notes": ["A carrier's mass is the harmonic mean over directions.", "The distance to the next band is the least at one k-point, among the states within 0.1 eV of the edge.", "Values are capped at 50 mₑ. A heavier mass is only rough, and the interpolation's noise can make it far too light.", "The remaining notes are on the crystal's structure and ground state.", "The gap of a halide in r²SCAN+rVV10 is typically 25 to 35% too narrow, by our tests."], "structure": {"cell": {"a": 7.3, "b": 7.051, "c": 8.835, "beta": 100.38}, "sites": [["Cs", "2e", 0.1645, 0.25, 0.0694], ["Na", "2e", 0.3748, 0.25, 0.6992], ["Sr", "2e", 0.8193, 0.25, 0.5445], ["Cl", "2e", 0.4279, 0.25, 0.4166], ["Cl", "2e", 0.7141, 0.25, 0.8496], ["Cl", "4f", 0.1087, -0.003, 0.7045]], "relaxed_in": "r²SCAN+rVV10", "starting_structure": "a calculated one from the Alexandria database"}, "values": {"electron_mass_mₑ": 0.47, "electron_masses_by_direction_mₑ": {"at 5° from a": 0.46, "along b": 0.47, "at 5° from the normal to the ab plane": 0.48}, "electron_density_of_states_mass_mₑ": 0.46, "effective_density_of_conduction_states_at_300_K_per_cm3": 7.9e+18, "conduction_bottom_at": "Γ", "distance_to_the_next_conduction_band_eV": 1.15, "hole_mass_mₑ": 3.3, "hole_masses_by_direction_mₑ": {"along b": 1.1, "at 14° from [10−1]": "over 50", "at 3° from [101]": "over 50"}, "hole_density_of_states_mass_mₑ": 6.6, "effective_density_of_valence_states_at_300_K_per_cm3": 4.3e+20, "valence_top_at": "Γ", "distance_to_the_next_valence_band_eV": 0.09}, "ground_state": {"method": "r²SCAN+rVV10", "program": "dft", "energy_above_hull_meV_per_atom": 92, "magnetic_order": "none"}, "notes_on_the_results": {"notes": ["Holes, whose edge lies at Γ: 1.11 mₑ along b, 81 at 14° from [10−1] and 110 at 3° from [101], with a harmonic mean of 3.25. Their density-of-states mass, with all bands and valleys, is 6.64 mₑ. At the edge's own wavevector, the next band lies 0.15 eV lower. Among the states within 0.1 eV of the edge, that vertical distance falls to about 0.09 eV."]}, "run_times": {"this_property": ["r²SCAN+rVV10 single point with band energies, 5 runs (14 atoms, 24 k-points): from 11 s (bands at 320 k-points) to 38 s (bands at 251 k-points) on 16 vCPUs, summing to 2.0 min.", "r²SCAN+rVV10 single point with band energies (14 atoms, 24 k-points, bands at 5 k-points): 15 s on 4 vCPUs (Intel Xeon).", "BoltzTraP2, band interpolation and Boltzmann transport (14 atoms, 8 bands, 529 irreducible k-points): 13 s on 4 vCPUs (AMD EPYC).", "Together these used 34 vCPU-minutes."]}}